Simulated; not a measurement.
{"formula": "Zr5Ge1.5Pt1.5", "space_group": "P6_3/mcm", "property": "random alloy", "of": {"alloy": "Zr5(Ge1-xPtx)3", "x": 0.5}, "method": {"name": "r²SCAN on a special quasirandom cell of 64 atoms, at 0 K and without the entropy of mixing", "program": "The DFT code, and icet 4.0 for the arrangement", "known_error": "We have no test on such alloys, and in our tests on eight alloys of two metals, the mixing energy missed the measured or fitted one by 17 meV per atom on average, and by 48 in Cu–Au."}, "notes": ["The distances are means over each shared site's 11 nearest atoms."], "caution": "Some of these results are doubtful; see the notes after them.", "structure": {"cell": {"a": 8.132, "c": 5.579}, "sites": [["Zr", "4d", "1/3", "2/3", 0], ["Zr", "6g", 0.2468, 0, 0.25], [{"Ge": 0.5, "Pt": 0.5}, "6g", 0.6107, 0, 0.25]], "relaxed_in": "r²SCAN", "starting_structure": "one between the relaxed Zr5Ge3 and Zr5Pt3, both begun in the structure of Zr5Ge3, which is a calculated one from the Materials Project"}, "values": {"mixing_energy_meV_per_atom": 43.6, "interaction_parameter_eV_per_shared_site": 0.465, "formation_energy_eV_per_atom": -0.846, "net_spin_moment_μB_per_atom": 0.0, "density_g_per_cm3": 8.91, "volume_Å3_per_atom": 19.97, "volume_above_vegards_law_percent": 0.4, "mean_nearest_neighbour_distances_Å": {"Zr–Ge": 2.89, "Zr–Pt": 2.9, "Ge–Ge": 3.36, "Ge–Pt": 3.41, "Pt–Pt": 3.1}}, "ground_state": {"method": "r²SCAN", "program": "dft", "energy_above_hull_meV_per_atom": 64}, "notes_on_the_results": {"notes": ["Among measured and predicted phases the hull is of Zr2Ge (I4/mcm), ZrPt (Cmcm) and Zr2Pt (I4/mcm), and lies 20 meV per atom below the end members in this structure, from which the mixing energy is taken.", "The mixing energy takes the end members on their usual meshes, and would be 43.5 meV per atom with them on the cell's own k-points. In our tests on small cells of metals, the k-points left errors of up to 4 meV per atom in the mixing energy.", "Neither end member was found to have moments, and the cell was started with parallel spins on Pt. Another cell, which was started without spin, gave a mixing energy of 43.6 meV per atom, at x = 0.5. No other start was tried, so a lower state may exist.", "The cell ended with next to no moment.", "The structure is the supercell's average, in Zr5Ge3's symmetry, and the atoms lie up to 0.25 Å from its sites. A learned potential took the relaxation's first steps, and DFT finished it.", "The formation energy is relative to ω-Zr (lower in r²SCAN than its usual form), diamond Ge and fcc Pt."]}, "run_times": {"this_property": ["r²SCAN single point, 5 runs (16 atoms): from 8 s (36 k-points, spin-polarised) to 68 s (324 k-points) on 4 vCPUs, summing to 2.5 min.", "r²SCAN relaxation, 2 runs (16 atoms): 28 s (175 k-points, 5 steps) and 57 s (324 k-points, 3 steps) on 4 vCPUs (Intel Xeon).", "r²SCAN single point with band energies (16 atoms, 175 k-points, bands at 78 k-points): 25 s on 4 vCPUs (AMD EPYC 9R45).", "The learned potential PET-MAD, first guess at the structure, which DFT may not use (16 atoms): 12 s on 4 vCPUs (AMD EPYC).", "r²SCAN single point, 13 runs (16 atoms): from 15 s (200 k-points, light settings) to 62 s (300 k-points) on 4 vCPUs (AMD EPYC), summing to 7.2 min.", "r²SCAN single point, 9 runs: from 14 s (16 atoms, 175 k-points, spin-polarised, light settings) to 3.3 min (64 atoms, 75 k-points) on 16 vCPUs (AMD EPYC), summing to 10 min.", "r²SCAN relaxation, 5 runs: from 12 s (16 atoms, 175 k-points, 6 steps) to 13 min (64 atoms, 40 k-points, spin-polarised, 5 steps) on 16 vCPUs (AMD EPYC), summing to 29 min.", "r²SCAN single point with band energies (16 atoms, 200 k-points, bands at 78 k-points): 16 s on 16 vCPUs (AMD EPYC).", "The learned potential PET-OMat, relaxations of the shaken end members, with the choice of their supercell (64 atoms): 16 s on 4 vCPUs (Intel Xeon).", "icet and the learned potential PET-OMat, search for a special quasirandom structure, and its relaxation to start DFT from (64 atoms): 20 s on 4 vCPUs (Intel Xeon).", "Together these used 11 vCPU-hours.", "Its runs, timed or not, include those on its pure end members."]}}